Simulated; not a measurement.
{"formula": "NaCaSiO3(OH)", "space_group": "P2_1", "property": "point defect", "of": {"defect": "interstitial Si"}, "method": {"name": "HSE06 supercell at one k-point, with the atoms held where r²SCAN left them after a search in PBEsol, and corrected for its size", "program": "VASP 6.6.1, with our DFT code for the band gap and the permittivities, and pydefect 0.10.1 for the correction"}, "notes": ["Charges from +4 to −2 were calculated, in a supercell of 96 atoms whose images lie 9.8 Å apart. There, at one mean-value k-point, away from Γ, VASP relaxed 26 defect structures with PBEsol, and then, with r²SCAN, the best at each charge that the defect held. A relaxation stops, often at its first step in the second functional, once it is predicted to gain under 4 meV more in the first or 8 meV in the second, and that gain is counted. One that runs out of steps may have up to 50 meV left. The size correction (after Kumagai and Oba) uses a static permittivity of 6.8 to 12.1 by axis.", "The remaining notes are on the crystal's structure and ground state.", "The gap in r²SCAN is typically 20 to 30% too narrow, by our tests."], "caution": "Some of these results are doubtful; see the notes after them.", "structure": {"cell": {"a": 5.4, "b": 7.033, "c": 5.453, "beta": 116.46}, "sites": [["Na", "2a", 0.1376, 0, 0.2572], ["Ca", "2a", 0.504, 0.2516, -0.007], ["H", "2a", 0.4603, 0.268, 0.4639], ["Si", "2a", 0.1566, 0.5116, 0.3737], ["O", "2a", 0.1755, 0.0024, 0.802], ["O", "2a", 0.2651, 0.5047, 0.7032], ["O", "2a", 0.2885, 0.6928, 0.2884], ["O", "2a", 0.2888, 0.315, 0.2948]], "relaxed_in": "r²SCAN", "starting_structure": "a measured one from the Crystallography Open Database"}, "values": {"host_band_gap_eV": 6.29, "stable_charges": null, "transition_levels": [{"charges": "+4/+2", "above_valence_band_eV": 3.07, "below_conduction_band_eV": 3.22}, {"charges": "+2/-1", "above_valence_band_eV": null, "below_conduction_band_eV": null}, {"charges": "-1/-2", "above_valence_band_eV": null, "below_conduction_band_eV": null}]}, "ground_state": {"method": "r²SCAN", "program": "our DFT code", "energy_above_hull_meV_per_atom": 0, "magnetic_order": "none"}, "notes_on_the_results": {"notes": ["VASP then ran HSE06 on seven of the defect's structures and on the perfect cell, with the atoms held. Those are the states that were stable in r²SCAN or might become so, and the hybrid hasn't tested any other charge. The valence-band top is the perfect cell's highest level, moved by r²SCAN's step from its k-point to the true top, and the gap of 6.3 eV is HSE06's by our DFT code.", "The study in r²SCAN has these doubts. The closed shell at a charge of 0 came out unstable beside a stable open one, from whose structure it wasn't started. So a lower form or spin of it may have been missed, and its energy and levels aren't settled. The hybrid ran only on its structures, so a level beside a charge of 0 isn't settled here either.", "As the Fermi level rises through the gap, the defect's charge seems to go from +4 to +2, then −1, then −2. (+4/+2) lies 3.07 eV above the valence-band top and 3.22 eV below the conduction-band bottom. It takes more than one electron at once (negative U), and there the charge +3 lies 0.56 eV higher. (+2/−1) isn't settled: at a charge of +1, its electron might trap itself in so polar a crystal, and no distortion that would trap it was calculated. Whatever that state's energy, the charges +2 and 0 cross 4.98 eV above the valence-band top and 1.31 eV below the conduction-band bottom. The charge of −1 may not be stable at all, since the state at a charge of +1 may lie lower. (−1/−2) isn't settled, and came out 5.54 eV above the valence-band top and 0.75 eV below the conduction-band bottom.", "Counting from the valence-band top, the study from r²SCAN's energies, in the same gap, has (+4/+2) at 2.99 eV; (+2/−1) at 4.14 eV; (−1/−2) at 5.47 eV. Not all of that study's levels are settled.", "At a charge of +2, it has 3 O at 1.75 Å, and one H atom has moved 2.2 Å away from it. At a charge of +4, it has 4 O at 1.62 to 1.67 Å, and one Ca atom has moved 1.1 Å away from it. At a charge of −1, with one unpaired electron and 59% of the atoms' spin on one Si, it has 1 H at 1.52 Å and 1 O at 1.76 Å, and one H atom has moved 1.8 Å off its site. At a charge of −2, it has 1 H at 1.52 Å and 1 O at 1.84 Å, and one H atom has moved 1.6 Å off its site.", "These further numbers aren't settled. By HSE06's own states, at +4, +3, +2, +1, 0, −1 and −2, (+2/−1) lies 2.04 eV below the conduction-band bottom, and (+2/+1) lies 0.18 eV inside the conduction band.", "Each charge's spin was chosen at a k-point that splits degenerate levels, and in PBEsol unless another came close there, so a higher one may be the true one. Only its likeliest places were calculated, so a lower one may have been missed. At a charge of +2 it has pushed one H so far that it may have taken that atom's site, and left that atom as the interstitial. The two may then cost less apart. Only the nearest neighbours are listed, so longer bonds may be left out.", "HSE06 often makes so wide a gap too narrow, by a few tenths of an eV or, in the widest, by over 2 eV, so levels may lie further from one edge or both than is given, and one just inside the true gap may be missed."], "on_the_method": {"known_error": "This sort of defect wasn't checked systematically, but donors' levels deeper than 0.1 eV were 0.3 eV from measured ones on average, and anion vacancies' 0.5 eV."}}, "run_times": {"this_property": ["Our DFT code, r²SCAN single point (16 atoms, 48 k-points): 11 s on 4 vCPUs (Intel Xeon Platinum 8488C).", "Our DFT code, HSE06 single point with band energies (16 atoms, 32 k-points, bands at 1 k-point): 38 s on 16 vCPUs (AMD EPYC).", "Our DFT code, r²SCAN single point with band energies (16 atoms, 96 k-points, bands at 4 k-points): 22 s on 4 vCPUs (AMD EPYC).", "Our DFT code, r²SCAN DFPT Γ-point phonons, permittivity and Born charges with their ground state (16 atoms, 48 k-points, further k-points of its own for the field's response): 29 s on 16 vCPUs (AMD EPYC).", "pydefect, finite-size charge corrections, 34 runs: 2 to 5 s each on 4 vCPUs, summing to 80 s.", "Its runs, timed or not, include those on the perfect crystal, and the semilocal search for the defect's structures."]}}